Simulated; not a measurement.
{"formula": "V2Ni3Rh3", "space_group": "Pmmm", "property": "orbital make-up of the electronic states", "method": {"name": "r²SCAN, with Löwdin's projections of the states", "program": "our DFT code", "known_error": "In our tests on 61 crystals, our DFT code and VASP agreed within 0.05 eV on a centre and 1 point on a share nine times in ten, but another choice of orbitals often changes a share by 10 to 60% of itself, and typically moves a centre by 0.1 eV, or by 0.3 for an early metal's d and 0.7 for a metal's p."}, "notes": ["Our DFT code projects the states on free atoms' orbitals, made orthogonal by Löwdin's method, and our own script averages over energy, so counts and shares are approximate.", "A shell's centre is the mean energy of the middle 80% of its filled states, over all its element's atoms, and its marks are the means around their 10% and 90% points. Its count includes its share of the bonds, so a formally empty shell has one too.", "Energies are from the Fermi level, and states are counted down to −12 eV, or −17 for V 3d. A shell may have gaps between its marks, so its centre is a mean and needn't be a level. Weight in a distant band can pull a mark far out, and the centre too.", "Densities of states are of both spins, and are converged to about 5%, except beside narrow peaks and in dips. Those at the Fermi level are averaged over about 0.1 eV, so beside a steep edge they take in its tail.", "The rest of the states lies in shells that aren't named, such as most elements' outer s, or in no orbital, as between the atoms. Most metals' empty p shells aren't projected on, so their neighbours' counts and shares take in part of that weight."], "caution": "The crystal's structure or ground state is in some doubt; see the notes after the results.", "values": {"filled_shells": {"V 3d": {"electrons_per_atom": 3.8, "centre_eV": -2.75, "lower_mark_eV": -5.1, "upper_mark_eV": -0.7}, "Ni 3d": {"electrons_per_atom": 8.8, "centre_eV": -2.25, "lower_mark_eV": -4.2, "upper_mark_eV": -0.9}, "Rh 4d": {"electrons_per_atom": 8.3, "centre_eV": -3.47, "lower_mark_eV": -5.4, "upper_mark_eV": -1.1}}, "states_at_the_fermi_level_per_eV_per_atom": 0.73, "mean_states_per_eV_per_atom_in_ranges_from_the_fermi_level": {"−1.5 to 0 eV": 1.15, "−0.3 to 0 eV": 0.59, "0 to 0.3 eV": 0.87, "0 to 1.5 eV": 1.35}, "shares_at_the_fermi_level_percent": {"Ni 3d": 39, "V 3d": 34, "Rh 4d": 23, "the rest": 4}, "states_at_the_fermi_level_per_eV_per_atom_of_its_element": {"V 3d": 0.99, "Ni 3d": 0.77, "Rh 4d": 0.46}}, "structure": {"cell": {"a": 3.688, "b": 3.758, "c": 7.096}, "sites": [["V", "2q", 0, 0, 0.2477], ["Ni", "1e", 0, 0.5, 0], ["Ni", "2t", 0.5, 0.5, 0.2462], ["Rh", "1b", 0.5, 0, 0], ["Rh", "1d", 0.5, 0, 0.5], ["Rh", "1g", 0, 0.5, 0.5]], "relaxed_in": "r²SCAN", "starting_structure": "a calculated one from the Alexandria database"}, "ground_state": {"method": "r²SCAN", "program": "our DFT code", "energy_above_hull_meV_per_atom": 19, "magnetic_order": "ferrimagnetic"}, "notes_on_the_results": {"notes": ["Within 1.5 eV of the Fermi level the density of states, per eV and atom and averaged over about 0.1 eV, is highest (1.84) at −1.30 eV. Within 1.5 eV of the Fermi level it is lowest (0.53) at −0.20 eV.", "The remaining notes are on the crystal's structure and ground state.", "DFT often gives a metal weak moments that the real one lacks, so this one's may not be real."]}, "run_times": {"this_property": ["Our DFT code, r²SCAN single point with density of states (8 atoms, 500 k-points, 3,240-point k-mesh for the density of states, spin-polarised): 65 s on 16 vCPUs (AMD EPYC)."]}}